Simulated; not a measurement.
{"formula": "Gd3AgSnS7", "space_group": "P6_3", "property": "electric field gradients and quadrupole couplings", "method": {"name": "r²SCAN", "program": "dft", "known_error": "In our tests on 74 crystals, none a known magnet or with a U, 83 quadrupole couplings lay typically 10% from the measured ones, but small ones can be far off, and in four salts with nearly degenerate d orbitals Fe's Mössbauer splittings were mostly 1.6 to 3 times too large."}, "notes": ["The gradients are for atoms at rest. Vzz is the tensor's principal value of largest size. A coupling is the size of eQVzz/h, for the isotope's tabulated quadrupole moment Q (Stone, IAEA, INDC(NDS)-0833, 2021). A site's number counts its element's sites in the structure's order.", "Spin–orbit coupling is left out, which can move the gradients at and beside Gd and Sn. In our tests it moved some heavy elements' by next to nothing, and Bi's in Bi₂Se₃ by over half.", "The gradient at Gd is less sure than the known error says: in our tests on three metals, Gd's was 0.4 to 1.6 times the measured one.", "The gradients are those of the magnetic state, whose order, uneven filling of the orbitals or slight distortion can give a site a gradient or an asymmetry that the structure's symmetry forbids. Where it makes a site's atoms differ, the largest is given. An NQR line leaves out the hyperfine field of that order, which would split it.", "The remaining notes are on the crystal's structure and ground state.", "The gap in r²SCAN is typically 20 to 30% too narrow, by our tests.", "r²SCAN can choose the wrong magnetic order, or give one to a crystal that really has none."], "caution": "The crystal's structure or ground state is in some doubt; see the notes after the results.", "values": {"sites": {"Ag": {"Vzz_1e21_V_per_m2": 12.5, "asymmetry": 0.0}, "Gd": {"Vzz_1e21_V_per_m2": -9.17, "asymmetry": 0.22, "isotope": "155Gd", "quadrupole_coupling_size_MHz": 282, "highest_NQR_line_MHz": 142}, "Sn": {"Vzz_1e21_V_per_m2": -3.5, "asymmetry": 0.0}, "S1": {"Vzz_1e21_V_per_m2": 13.8, "asymmetry": 0.0, "Vzz_axis": "along c (towards a neighbouring Sn)", "isotope": "33S", "quadrupole_coupling_size_MHz": 23.1, "highest_NQR_line_MHz": 11.6}, "S2": {"Vzz_1e21_V_per_m2": 11.5, "asymmetry": 0.09, "Vzz_axis": "towards a neighbouring Sn", "isotope": "33S", "quadrupole_coupling_size_MHz": 19.3, "highest_NQR_line_MHz": 9.66}, "S3": {"Vzz_1e21_V_per_m2": 3.67, "asymmetry": 0.5, "Vzz_axis": "towards a neighbouring Ag", "isotope": "33S", "quadrupole_coupling_size_MHz": 6.15, "highest_NQR_line_MHz": 3.2}}}, "structure": {"cell": {"a": 9.908, "c": 6.229}, "sites": [["Ag", "2a", 0, 0, 0], ["Gd", "6c", 0.1495, 0.3623, 0.2059], ["Sn", "2b", "1/3", "2/3", 0.7707], ["S", "2b", "1/3", "2/3", 0.3883], ["S", "6c", 0.086, 0.5653, 0.9501], ["S", "6c", 0.1198, 0.2728, 0.6303]], "relaxed_in": "r²SCAN", "starting_structure": "a guess, made by putting other elements into another crystal's structure, and relaxing or resizing it with learned potentials"}, "ground_state": {"method": "r²SCAN", "program": "dft", "energy_above_hull_meV_per_atom": 17, "magnetic_order": "ferrimagnetic", "kind_of_order_is_decided_in_this_method": false}, "notes_on_the_results": {"notes": ["By Löwdin's projections, S1's p orbital along the axis of Vzz holds 1.34 electrons, and the two across it 1.67 each on average; S2's p orbital along the axis of Vzz holds 1.37 electrons, and the two across it 1.66 each on average; S3's p orbital along the axis of Vzz holds 1.59 electrons, and the two across it 1.61 each on average. These counts move charge from anions to cations, so they compare only between sites with like neighbours, and to about 0.03 electron. In our tests such counts followed large changes of a gradient, but not always those of about 10%.", "The remaining notes are on the crystal's structure and ground state.", "The magnetic order is undecided, since the lowest states are too close to rank with confidence."]}, "run_times": {"this_property": ["r²SCAN single point with electric field gradients (24 atoms, 96 k-points, spin-polarised): 5.9 min on 16 vCPUs (Intel Xeon).", "r²SCAN single point (24 atoms, 96 k-points, spin-polarised): 6.3 min on 16 vCPUs (Intel Xeon).", "Together these used 3.2 vCPU-hours."]}}